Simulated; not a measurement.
{"formula": "YScRuIn", "space_group": "P4mm", "property": "Bader charges", "method": {"name": "r²SCAN, with Bader's analysis of the density", "program": "our DFT code", "known_error": "In our tests on over 100 crystals, our DFT code's and VASP's mean charges of an element differed by 0.01 e in the median, and by about 0.3 e at most, in perchlorates, where our DFT code's match a calculation with all the electrons."}, "notes": ["A Bader charge is not an oxidation state: in a salt it's usually smaller, and in an alloy it also counts how the atoms share the space.", "Our own script averages the atoms' charges, and gives any maximum of the density on a bond between two like atoms of a non-metal or metalloid to those atoms.", "Electrons between the atoms, as in an electride, count as an atom's unless the density has a maximum there."], "values": {"mean_charges_e": {"Y": 1.49, "Sc": 1.47, "Ru": -1.93, "In": -1.03}, "mean_basin_volumes_Å3": {"Y": 16.2, "Sc": 11.4, "Ru": 26.9, "In": 30.4}}, "structure": {"cell": {"a": 3.386, "c": 7.402}, "sites": [["Y", "1a", 0, 0, 0], ["Sc", "1a", 0, 0, 0.4248], ["Ru", "1b", 0.5, 0.5, 0.2377], ["In", "1b", 0.5, 0.5, 0.6886]], "relaxed_in": "r²SCAN", "starting_structure": "a calculated one from the Alexandria database"}, "ground_state": {"method": "r²SCAN", "program": "our DFT code", "energy_above_hull_meV_per_atom": 20, "magnetic_order": "none"}, "run_times": {"this_property": ["Our DFT code, r²SCAN single point with Bader charges (4 atoms, 2,352 k-points): 25 s on 4 vCPUs (AMD EPYC)."]}}